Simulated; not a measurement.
{"title": "First ligand exchange, on chlorinated α-Al₂O₃(0001), with 5.1 terminal Cl and 5.1 bridging OH per nm²: SiCl₄ binds at O–H and loses Cl as HCl", "sort": "first ligand exchange", "process": "Steps of this sort occur in a precursor's half-cycle of atomic layer deposition. These molecules and this surface are one of many combinations that were calculated for comparison, and need not be a working process.", "equation": "O–H* + SiCl₄ → O–SiCl₃* + HCl", "notation": "A star marks what is bound to the surface.", "surface": "chlorinated α-Al₂O₃(0001), with 5.1 terminal Cl and 5.1 bridging OH per nm²", "molecules": ["SiCl₄, silicon tetrachloride", "HCl, hydrogen chloride"], "series": [{"series": "on several surfaces: SiCl₄ binds at X–H and loses Cl as HCl", "what_changes": "the surface", "here": "chlorinated α-Al₂O₃(0001), with 5.1 terminal Cl and 5.1 bridging OH per nm²"}, {"series": "on chlorinated α-Al₂O₃(0001), with 5.1 terminal Cl and 5.1 bridging OH per nm²: MCl₄ binds at O–H and loses Cl as HCl", "what_changes": "the central atom M", "here": "Si"}, {"series": "on chlorinated α-Al₂O₃(0001), with 5.1 terminal Cl and 5.1 bridging OH per nm²: a precursor of Si binds at O–H and loses Cl as HCl", "what_changes": "the rest of the precursor", "here": "SiCl₄"}], "method": {"slab": "The slab was cut from the bulk crystal, with 4 Al–O₃–Al layers, of which the lowest is held. One HCl was split at each outer Al. Its back has the same ending, which is held too. The cell has r²SCAN+rVV10's own lattice constants. For this record DFT relaxed all but the 49 held atoms of the slab's 168 (Al₅₆H₁₄O₈₄Cl₁₄), in a periodic cell of 12.58 by 12.58 Å at 120° (1.37 nm²) that is 30 Å high. Any DFT that went into making the slab beforehand, as for its lattice constants, was done in our DFT code, another plane-wave PAW code.", "dft": "Plane-wave PAW DFT in VASP 6.6.1, with a cutoff of 500 eV, the Γ point alone, Gaussian smearing of 0.01 eV and a dipole correction. Each gas is one molecule in a box, at the same cutoff. The PAW datasets are VASP's Al, Cl_h, H_GW, O_GW_new and Si, whose projectors are applied in real space on slabs. Structures were converged on r²SCAN+rVV10's own forces, to 0.03 eV/Å unless a doubt says otherwise, by our optimiser, in which a learned potential only chooses the next point. Each energy is then a single point from a fresh start, with its total moment held at a whole number. Where a closed shell on a slab had orbitals that polarise easily, or a narrow gap, a start with opposed moments was tried too, and a triplet if that won, if the gap was narrow or, in r²SCAN+rVV10, if one atom had filled and empty levels close together. A molecule with a small gap was tried at other total moments. Other methods began from r²SCAN+rVV10's moments, and on a slab kept an open shell's total. The lowest state is given, and that search can miss a lower one. The values in HSE06-D3(BJ), rev-vdW-DF2 and RPBE are such single points on r²SCAN+rVV10's structures, and not those methods' own minima or saddles. RPBE has no dispersion term, so can put a state that dispersion binds, as it does a large adsorbed molecule, far too high. Short launches in RPBE start each run, seed its spins, and print the charges of r²SCAN+rVV10's orbitals, which they then hold still. Their energies and forces, of which VASP can warn, aren't used.", "search": "Paths were searched with the potential PET-MAD (PET-MAD-S 1.6, learned from r²SCAN without spin), with D3(BJ) added. From 6 choices of reacting atoms it relaxed 198 poses with the bonds half made, tried to climb from 12 of them to saddles, and drove the bonds from 20 other starts, and found 4 paths, repeats included. The choices were of these sorts: at an OH bonded to three Al, with that group's own hydrogen; at an O atom bonded to three Al, with the proton of a neighbour, an OH bonded to three Al. A second learned potential made 120 further searches for saddles and relaxed 200 poses of the adsorbed gas. 3 of the lowest paths were then tried in DFT. The record gives one that runs downhill from the gas if there is one, and otherwise the lowest, preferring those without side reactions. Each saddle has a negative curvature in DFT, and was followed down on both sides. A lower path, or another reaction altogether, may exist. Any barrier between the gas and the path's start wasn't searched for in DFT.", "zero_point_terms": "They are harmonic, from the vibrations of 10 atoms at and around the reacting bonds, with all the others held. Each is for r²SCAN+rVV10's own states, and needn't suit a method whose value is between others. DFT's are from central differences of 0.03 Å, which soften the turning of an X–H, so that a free H₂'s or HF's reads up to about 200i cm⁻¹. "}, "known_errors": ["This sort of step missed our check against measurements. Against 4 measured apparent activation energies, of silanes with silica's OH and of water with Al–CH₃, with zero-point terms added, r²SCAN+rVV10 was off by 0.27 eV on average (31% of their mean size), and too low in 2. On the same structures the error was 0.26 eV (30%) in HSE06-D3(BJ), 0.28 eV (33%) in rev-vdW-DF2, 0.48 eV (56%) in RPBE. Of 5 differences over 0.3 eV between those cases, r²SCAN+rVV10 had the right sign in 3, and was off by 0.45 eV (55%) on average. One reference was measured in supercritical CO₂, and one is our slope through two measured rates. No barrier of a metal precursor, or on a nitride, was checked. As a rough test of energies, one molecule's ligand exchanges in r²SCAN+rVV10 released this share of a whole cycle's measured heat, which includes the film's condensation: 72% for Al₂O₃. These checks, and any counts of repeated searches, are from calculations in our DFT code, another code. On our DFT code's structures for 81 cases, VASP's barriers and energies differed from that code's by a mean 0.016 eV in r²SCAN+rVV10 (1.4% of their mean size), by 0.009 eV or less in HSE06-D3(BJ) and RPBE (under 1%), and by 0.031 eV in rev-vdW-DF2 (3%). In the 38 quickest of 64 cases that were repeated whole, r²SCAN+rVV10's values differed by a median 0.013 eV (1%). But three of those searches ended with another path or site, and had values up to fourfold, or 1.5 eV, apart.", "In 97 random steps of this kind, searched with one potential, a second search with twice the tries found a path more than 0.1 eV lower, or one with no barrier, in 16, where barriers averaged 0.9 eV. Three slower ones hadn't ended, and neither search can find a mechanism that wasn't among its routes.", "In our DFT code, a finer k-mesh moved barriers and reaction energies by under 0.01 eV on average (under 1%), and by 0.17 eV at most.", "Energies are electronic ones, extrapolated to no smearing, with no zero-point, thermal or entropy terms and no spin–orbit coupling. They hold for this slab and coverage, and the slab's size wasn't varied for this case."], "reacting_bonds": {"site_and_mechanism": "at an OH bonded to three Al, with that group's own hydrogen", "bonds_to_form": ["H157–Cl171", "Si169–O145"], "bonds_to_break": ["O145–H157", "Si169–Cl171"]}, "outcome": "Three saddles were found on the path.", "values": [{"quantity": "barrier", "definition": "The energy of saddle 2 less that of the path's start. It's the path's largest rise from a minimum to a later saddle.", "eV": {"r²SCAN+rVV10": 3.09, "HSE06-D3(BJ)": 3.02, "rev-vdW-DF2": 2.83, "RPBE": 4.15}, "agreement": "The slab's 3 methods with dispersion span 0.26 eV, or 8% of r²SCAN+rVV10's value.", "zero_point_term_to_add_eV": {"r²SCAN+rVV10": 0.0}}, {"quantity": "saddle's energy from the gas", "definition": "The energy of saddle 2 less that of the reactants apart. It's negative where the saddle lies below the gas's level.", "eV": {"r²SCAN+rVV10": 2.84, "HSE06-D3(BJ)": 2.68, "rev-vdW-DF2": 2.6, "RPBE": 4.27}, "agreement": "The slab's 3 methods with dispersion agree on the sign, and span 0.24 eV, or 8% of r²SCAN+rVV10's value. RPBE, without dispersion, has the same sign as r²SCAN+rVV10.", "zero_point_term_to_add_eV": {"r²SCAN+rVV10": 0.01}}, {"quantity": "reverse barrier", "definition": "The energy of saddle 2 less that of the path's end. It's the largest such rise on the way back from the path's end.", "eV": {"r²SCAN+rVV10": 1.1, "HSE06-D3(BJ)": 1.13, "rev-vdW-DF2": 0.98, "RPBE": 1.4}, "agreement": "The slab's 3 methods with dispersion span 0.15 eV, or 14% of r²SCAN+rVV10's value.", "zero_point_term_to_add_eV": {"r²SCAN+rVV10": 0.12}}, {"quantity": "largest rise", "definition": "Each method's own largest rise from one state to a later one, between the reactants and the products, among the states that it calculated. In r²SCAN+rVV10 it's from the path's start to saddle 2.", "eV": {"r²SCAN+rVV10": 3.09, "HSE06-D3(BJ)": 3.02, "rev-vdW-DF2": 2.83, "RPBE": 4.27}, "agreement": "The slab's 3 methods with dispersion span 0.26 eV, or 8% of r²SCAN+rVV10's value.", "zero_point_term_to_add_eV": {"r²SCAN+rVV10": 0.0}}, {"quantity": "adsorption energy", "definition": "The energy of the path's start less that of the reactants apart. It's negative where the gas binds, before it reacts. Places near the reacting sites were searched, and DFT also began from the lowest pose of a separate search over the whole face.", "eV": {"r²SCAN+rVV10": -0.24, "HSE06-D3(BJ)": -0.33, "rev-vdW-DF2": -0.23, "RPBE": 0.11}, "agreement": "The slab's 3 methods with dispersion agree on the sign, and span 0.10 eV, or 42% of r²SCAN+rVV10's value. RPBE, without dispersion, has the opposite sign to r²SCAN+rVV10.", "zero_point_term_to_add_eV": {"r²SCAN+rVV10": 0.01}}, {"quantity": "reaction energy", "definition": "The energy of the products apart less that of the reactants apart. It's negative where the step releases energy. The surface after was relaxed from this path's end, and may not be in its lowest form.", "eV": {"r²SCAN+rVV10": 1.91, "HSE06-D3(BJ)": 1.73, "rev-vdW-DF2": 1.77, "RPBE": 2.81}, "agreement": "The slab's 3 methods with dispersion agree on the sign, and span 0.18 eV, or 9% of r²SCAN+rVV10's value. RPBE, without dispersion, has the same sign as r²SCAN+rVV10.", "zero_point_term_to_add_eV": {"r²SCAN+rVV10": -0.13}}, {"quantity": "reaction energy to the lowest product found", "definition": "The same equation's energy, to the lowest product of a separate search over sites and conformers, which a learned potential proposed and DFT relaxed. No path to that product was calculated. This case's series take this value. Its route or site, before it relaxed: with the Si set on three O of the face's, in a search over the places beside its anchor. In it O145 is bonded to Si169, Al152, Al120 and Al116; Si169 is bonded to O145, O133, O134, Cl170, Cl172, Cl173 and Al116. It's the lower of the two in r²SCAN+rVV10, but in RPBE the product of the plain reaction energy lies lower.", "eV": {"r²SCAN+rVV10": 1.81, "HSE06-D3(BJ)": 1.51, "rev-vdW-DF2": 1.56, "RPBE": 3.62}, "agreement": "The slab's 3 methods with dispersion agree on the sign, and span 0.30 eV, or 17% of r²SCAN+rVV10's value. RPBE, without dispersion, has the same sign as r²SCAN+rVV10."}, {"quantity": "reaction energy before anything leaves", "definition": "The energy of the path's end less that of the reactants apart.", "eV": {"r²SCAN+rVV10": 1.74, "HSE06-D3(BJ)": 1.55, "rev-vdW-DF2": 1.62, "RPBE": 2.87}, "agreement": "The slab's 3 methods with dispersion agree on the sign, and span 0.19 eV, or 11% of r²SCAN+rVV10's value. RPBE, without dispersion, has the same sign as r²SCAN+rVV10.", "zero_point_term_to_add_eV": {"r²SCAN+rVV10": -0.11}}, {"quantity": "desorption energy of what leaves", "definition": "The energy of the products apart less that of the path's end. It includes the surface's relaxation afterwards, and no barrier to it was searched for.", "eV": {"r²SCAN+rVV10": 0.16, "HSE06-D3(BJ)": 0.18, "rev-vdW-DF2": 0.15, "RPBE": -0.06}, "agreement": "The slab's 3 methods with dispersion agree on the sign, and span 0.03 eV, or 19% of r²SCAN+rVV10's value. RPBE, without dispersion, has the opposite sign to r²SCAN+rVV10.", "zero_point_term_to_add_eV": {"r²SCAN+rVV10": -0.02}}], "rate_constants": {"about": "log₁₀ of rates in s⁻¹ over one saddle at one site, by harmonic transition-state theory. Each takes its method's energies, and r²SCAN+rVV10's quantum vibrations of the atoms that the zero-point terms cover, with those under 50 cm⁻¹ raised to that. The spread is that of the methods with dispersion. It isn't the whole error, since tunnelling, other paths, anharmonic motion and the other atoms' entropy are left out. None is given where a barrier is too low for the theory, or from a molecule that the method binds by under 3kT. They haven't been checked against measurements, and aren't rates of growth or etching.", "tables": [{"of": "From the gas over saddle 2. It's for a free site and an ideal gas at 1 Torr, and holds while adsorbed molecules mostly desorb again. None is given where they would mostly fill the site.", "rates": [{"celsius": 100, "log10_per_second": {"r²SCAN+rVV10": -38.7, "HSE06-D3(BJ)": -36.5, "rev-vdW-DF2": -35.4, "RPBE": -57.9}, "spread_in_decades": 3.3}, {"celsius": 200, "log10_per_second": {"r²SCAN+rVV10": -30.4, "HSE06-D3(BJ)": -28.7, "rev-vdW-DF2": -27.8, "RPBE": -45.6}, "spread_in_decades": 2.6}, {"celsius": 300, "log10_per_second": {"r²SCAN+rVV10": -25.0, "HSE06-D3(BJ)": -23.6, "rev-vdW-DF2": -22.8, "RPBE": -37.5}, "spread_in_decades": 2.2}, {"celsius": 400, "log10_per_second": {"r²SCAN+rVV10": -21.2, "HSE06-D3(BJ)": -20.0, "rev-vdW-DF2": -19.3, "RPBE": -31.8}, "spread_in_decades": 1.9}]}, {"of": "From the path's start over saddle 2. The molecule can desorb instead, so this doesn't rank gases by how readily they react.", "rates": [{"celsius": 100, "log10_per_second": {"r²SCAN+rVV10": -30.4, "HSE06-D3(BJ)": -29.4, "rev-vdW-DF2": -26.9, "RPBE": null}, "spread_in_decades": 3.5}, {"celsius": 200, "log10_per_second": {"r²SCAN+rVV10": -21.6, "HSE06-D3(BJ)": -20.9, "rev-vdW-DF2": -18.9, "RPBE": null}, "spread_in_decades": 2.7}, {"celsius": 300, "log10_per_second": {"r²SCAN+rVV10": -15.9, "HSE06-D3(BJ)": -15.3, "rev-vdW-DF2": -13.6, "RPBE": null}, "spread_in_decades": 2.3}, {"celsius": 400, "log10_per_second": {"r²SCAN+rVV10": -11.9, "HSE06-D3(BJ)": -11.4, "rev-vdW-DF2": -10.0, "RPBE": null}, "spread_in_decades": 1.9}]}, {"of": "Backwards from the path's end over saddle 2. The molecule can desorb instead, so this doesn't rank gases by how readily they react.", "rates": [{"celsius": 100, "log10_per_second": {"r²SCAN+rVV10": -5.9, "HSE06-D3(BJ)": -6.4, "rev-vdW-DF2": -4.3, "RPBE": null}, "spread_in_decades": 2.1}, {"celsius": 200, "log10_per_second": {"r²SCAN+rVV10": -2.6, "HSE06-D3(BJ)": -3.0, "rev-vdW-DF2": -1.3, "RPBE": null}, "spread_in_decades": 1.7}, {"celsius": 300, "log10_per_second": {"r²SCAN+rVV10": null, "HSE06-D3(BJ)": -0.7, "rev-vdW-DF2": null, "RPBE": null}}]}]}, "notes": ["HSE06-D3(BJ)'s exact exchange is on VASP's coarser grid (PRECFOCK = Fast). "], "states": {"about": "All of these are r²SCAN+rVV10's, unless a key names another method. An atom's number is its place in the cell, and a bonded neighbour is any atom within about 1.3 times the sum of the covalent radii, which at a saddle can be a mere contact. Energies count from the surface before the step, with any arriving gas far away. An imaginary wavenumber is from DFT's curvature along a direction that the optimiser's model gave, so its size is roughly a lower limit. Stiff vibrations are the harmonic ones above 1300 cm⁻¹, of the atoms around the reacting bonds alone. A slab's gap and edges are those of the whole thin slab at its k-points, surface states and underside included, so they aren't the material's own. Where a molecule has no bound empty level, its LUMO is a state of its box. The dipole is the whole cell's, and is positive where its positive end is on top. Bader's charges are from VASP's smooth valence density, in basins that critic2 found, and in tests lay up to 0.23 e from those of our DFT code (about 6% of Si's, and 10% of H's). ", "in_order": [{"state": "the surface before the step", "is": "a minimum", "lengths_Å": {"O145–H157": 0.97}, "stiff_vibrations_per_cm": [3603], "bonded_neighbours_Å": {"O145": "H157 0.97, Al152 1.84, Al120 1.92, Al116 2.11", "H157": "O145 0.97"}, "bader_charges_e": {"O145": -1.54, "H157": 0.67}, "gap_eV": {"r²SCAN+rVV10": 5.96, "HSE06-D3(BJ)": 6.88}, "band_edges_from_the_vacuum_eV": {"r²SCAN+rVV10": {"highest_filled": -8.76, "lowest_empty": -2.81}, "HSE06-D3(BJ)": {"highest_filled": -9.46, "lowest_empty": -2.58}}, "dipole_e_Å": -0.01}, {"state": "the arriving gas", "is": "a molecule of SiCl₄", "lengths_Å": {"Si169–Cl171": 2.02}, "bonded_neighbours_Å": {"Si169": "Cl171 2.02, Cl173 2.02, Cl172 2.02, Cl170 2.02", "Cl171": "Si169 2.02"}, "bader_charges_e": {"Si169": 2.91, "Cl171": -0.73}, "homo_lumo_gap_eV": {"r²SCAN+rVV10": 7.12, "HSE06-D3(BJ)": 7.92}}, {"state": "the path's start", "is": "a minimum", "energy_eV": -0.24, "lengths_Å": {"H157–Cl171": 5.66, "Si169–O145": 6.34, "O145–H157": 0.98, "Si169–Cl171": 2.02}, "stiff_vibrations_per_cm": [3597], "bonded_neighbours_Å": {"O145": "H157 0.98, Al152 1.84, Al120 1.92, Al116 2.11", "H157": "O145 0.98", "Si169": "Cl172 2.02, Cl173 2.02, Cl171 2.02, Cl170 2.02", "Cl171": "Si169 2.02"}, "bader_charges_e": {"O145": -1.54, "H157": 0.67, "Si169": 2.9, "Cl171": -0.72, "sum over the atoms from the gas": 0.0}, "gap_eV": {"r²SCAN+rVV10": 5.65, "HSE06-D3(BJ)": 6.56}, "dipole_e_Å": 0.0}, {"state": "saddle 1", "is": "a saddle", "energy_eV": 2.77, "lengths_Å": {"H157–Cl171": 2.56, "Si169–O145": 1.99, "O145–H157": 0.98, "Si169–Cl171": 2.13}, "angles_deg": {"O145–H157–Cl171": 89, "Si169–Cl171–H157": 64, "H157–O145–Si169": 110, "Cl171–Si169–O145": 83}, "stiff_vibrations_per_cm": [3427], "bonded_neighbours_Å": {"O145": "H157 0.98, Al152 1.80, Si169 1.99", "H157": "O145 0.98", "Si169": "O145 1.99, Cl172 2.04, Cl173 2.08, Cl170 2.12, Cl171 2.13", "Cl171": "Si169 2.13"}, "bader_charges_e": {"O145": -1.53, "H157": 0.68, "Si169": 2.9, "Cl171": -0.74}, "gap_eV": {"r²SCAN+rVV10": 4.07, "HSE06-D3(BJ)": 5.02}, "dipole_e_Å": -0.31, "other_bonds_since_the_reactants": "Al116–O145 and Al120–O145 parted"}, {"state": "intermediate 1", "is": "a minimum", "energy_eV": 2.7, "lengths_Å": {"H157–Cl171": 2.52, "Si169–O145": 1.81, "O145–H157": 0.99, "Si169–Cl171": 2.13}, "other_bonds_since_the_reactants": "Al152–Cl170 formed, and Al116–O145 and Al120–O145 parted"}, {"state": "saddle 2", "is": "a saddle", "energy_eV": 2.84, "lengths_Å": {"H157–Cl171": 2.16, "Si169–O145": 1.79, "O145–H157": 0.99, "Si169–Cl171": 2.55}, "angles_deg": {"O145–H157–Cl171": 111, "Si169–Cl171–H157": 57, "H157–O145–Si169": 107, "Cl171–Si169–O145": 74}, "stiff_vibrations_per_cm": [3342], "bonded_neighbours_Å": {"O145": "H157 0.99, Si169 1.79, Al152 1.82", "H157": "O145 0.99", "Si169": "O145 1.79, Cl172 2.01, Cl173 2.02, Cl170 2.08, Cl171 2.55", "Cl171": "Al148 2.44, Si169 2.55"}, "bader_charges_e": {"O145": -1.55, "H157": 0.69, "Si169": 2.91, "Cl171": -0.75}, "gap_eV": {"r²SCAN+rVV10": 4.25, "HSE06-D3(BJ)": 5.2}, "dipole_e_Å": 0.1, "other_bonds_since_the_reactants": "Al148–Cl171 formed, and Al116–O145 and Al120–O145 parted"}, {"state": "intermediate 2", "is": "a minimum", "energy_eV": 2.38, "lengths_Å": {"H157–Cl171": 1.72, "Si169–O145": 1.72, "O145–H157": 1.07, "Si169–Cl171": 3.37}, "other_bonds_since_the_reactants": "Al148–Cl171 formed, and Al116–O145 and Al120–O145 parted"}, {"state": "saddle 3", "is": "a saddle", "energy_eV": 2.44, "lengths_Å": {"H157–Cl171": 1.48, "Si169–O145": 1.68, "O145–H157": 1.29, "Si169–Cl171": 3.36}, "angles_deg": {"O145–H157–Cl171": 167, "Si169–Cl171–H157": 36, "H157–O145–Si169": 102, "Cl171–Si169–O145": 55}, "imaginary_wavenumber_per_cm": 242, "bonded_neighbours_Å": {"O145": "Si169 1.68, Al152 1.80", "H157": "Cl171 1.48", "Si169": "O145 1.68, Cl173 2.00, Cl170 2.01, Cl172 2.01", "Cl171": "H157 1.48, Al148 2.62"}, "bader_charges_e": {"O145": -1.55, "H157": 0.51, "Si169": 2.98, "Cl171": -0.61}, "gap_eV": {"r²SCAN+rVV10": 4.19, "HSE06-D3(BJ)": 5.2}, "dipole_e_Å": 0.11, "other_bonds_since_the_reactants": "Al148–Cl171 formed, and Al116–O145 and Al120–O145 parted"}, {"state": "the path's end", "is": "a minimum", "energy_eV": 1.74, "lengths_Å": {"H157–Cl171": 1.28, "Si169–O145": 1.63, "O145–H157": 5.07, "Si169–Cl171": 5.35}, "stiff_vibrations_per_cm": [2916], "bonded_neighbours_Å": {"O145": "Si169 1.63, Al152 1.76", "H157": "Cl171 1.28", "Si169": "O145 1.63, Cl172 2.01, Cl173 2.03, Cl170 2.03", "Cl171": "H157 1.28"}, "bader_charges_e": {"O145": -1.63, "H157": 0.32, "Si169": 2.99, "Cl171": -0.33}, "gap_eV": {"r²SCAN+rVV10": 4.67, "HSE06-D3(BJ)": 5.6}, "dipole_e_Å": -0.2, "other_bonds_since_the_reactants": "Al116–O145 and Al120–O145 parted"}, {"state": "the surface after the step", "is": "a minimum", "lengths_Å": {"Si169–O145": 1.63}, "bonded_neighbours_Å": {"O145": "Si169 1.63, Al152 1.76", "Si169": "O145 1.63, Cl172 2.01, Cl173 2.03, Cl170 2.04"}, "bader_charges_e": {"O145": -1.63, "Si169": 2.99}, "gap_eV": {"r²SCAN+rVV10": 4.66, "HSE06-D3(BJ)": 5.57}, "band_edges_from_the_vacuum_eV": {"r²SCAN+rVV10": {"highest_filled": -8.04, "lowest_empty": -3.37}, "HSE06-D3(BJ)": {"highest_filled": -8.67, "lowest_empty": -3.1}}, "dipole_e_Å": -0.01, "other_bonds_since_the_reactants": "Al116–O145 and Al120–O145 parted"}, {"state": "the leaving gas", "is": "a molecule of HCl", "lengths_Å": {"H157–Cl171": 1.28}, "stiff_vibrations_per_cm": [2973], "bonded_neighbours_Å": {"H157": "Cl171 1.28", "Cl171": "H157 1.28"}, "bader_charges_e": {"H157": 0.29, "Cl171": -0.29}, "homo_lumo_gap_eV": {"r²SCAN+rVV10": 7.8, "HSE06-D3(BJ)": 8.31}}]}, "structures": {"about": "Positions in Å of the reacting groups and the atoms that hold them, with the vacuum along +z. The slab is periodic in its plane, so two bonded atoms may be printed a cell apart. The minima and saddles are r²SCAN+rVV10's.", "the path's start": "Al116 -2.73 6.74 13.99; Al120 -0.84 4.58 14.33; O145 -1.21 6.17 15.35; Al148 -3.45 4.17 15.89; Al152 0.15 7.29 15.89; H157 -1.76 6.06 16.15; Si169 -0.73 4.75 21.50; Cl170 -2.00 6.18 20.86; Cl171 -1.37 2.94 20.85; Cl172 1.12 5.11 20.79; Cl173 -0.68 4.75 23.52", "saddle 1": "Al116 -2.82 6.78 13.89; Al120 -0.83 4.47 14.25; O145 -0.41 6.00 16.87; Al148 -3.47 4.25 15.93; Al152 0.41 7.50 16.29; H157 0.10 5.21 16.60; Si169 -1.01 5.82 18.76; Cl170 -1.69 7.77 18.29; Cl171 -1.33 3.79 18.18; Cl172 0.86 5.86 19.56; Cl173 -2.24 5.67 20.43", "saddle 2": "Al116 -2.80 6.77 13.94; Al120 -0.85 4.46 14.21; O145 -0.67 6.35 16.95; Al148 -3.41 4.19 16.07; Al152 0.48 7.58 16.27; H157 -0.41 5.40 16.83; Si169 -1.41 6.49 18.58; Cl170 -1.39 8.56 18.37; Cl171 -1.76 4.07 17.86; Cl172 0.03 5.97 19.88; Cl173 -3.25 6.32 19.39", "saddle 3": "Al116 -2.80 6.77 13.92; Al120 -0.83 4.45 14.20; O145 -0.75 6.72 17.36; Al148 -3.39 4.20 16.01; Al152 0.46 7.54 16.32; H157 -0.95 5.44 17.41; Si169 -1.18 7.20 18.91; Cl170 -1.28 9.21 18.93; Cl171 -1.41 4.07 17.71; Cl172 0.19 6.48 20.20; Cl173 -2.98 6.47 19.41", "the path's end": "Al116 -2.81 6.77 13.96; Al120 -0.80 4.48 14.24; O145 -1.03 6.47 16.65; Al148 -3.40 4.14 15.91; Al152 0.36 7.43 16.16; H157 -1.85 2.47 19.67; Si169 -1.71 6.78 18.10; Cl170 -1.54 8.76 18.54; Cl171 -1.35 2.18 20.81; Cl172 -0.86 5.66 19.53; Cl173 -3.71 6.44 18.13"}, "run_times": ["search for the step's paths with the learned potential PET-MAD and D3(BJ) (173 atoms): 10,141 s on 16 vCPUs (AMD EPYC).", "first guesses at the step's saddles with the learned potential PET-MAD and D3(BJ) (173 atoms): 638 s on 16 vCPUs (AMD EPYC).", "searches for saddles and their ends with a learned potential, and not DFT, 3 runs (173 atoms): 6 to 428 s each on one shared H100.", "turning groups about their bonds, with no energies: 4 s on 4 vCPUs (AMD EPYC).", "relaxations with a learned potential, and not DFT, 2 runs (171 to 173 atoms): 32 to 35 s each on one shared H100.", "checks of the proposed structures with the learned potential PET-MAD and D3(BJ), 2 runs (173 atoms): 64 to 393 s each on 8 vCPUs (AMD EPYC).", "r²SCAN+rVV10 relaxation in VASP, with the learned potential PET-MAD choosing the steps, 10 runs (168 to 173 atoms): 583 to 2,152 s each on 32 vCPUs (AMD EPYC, Intel Xeon).", "r²SCAN+rVV10 single point in VASP, after a rough start in RPBE, 17 runs (168 to 173 atoms): 303 to 593 s each on 32 vCPUs (AMD EPYC, Intel Xeon).", "r²SCAN+rVV10 relaxation of a molecule in VASP, with the learned potential PET-MAD choosing the steps, 2 runs (2 to 5 atoms): 75 to 163 s each on 8 vCPUs (AMD EPYC).", "r²SCAN+rVV10 single point of a molecule in VASP, after a rough start in RPBE, 2 runs (2 to 5 atoms): 86 to 91 s each on 8 vCPUs (AMD EPYC, Intel Xeon).", "r²SCAN+rVV10 search for saddles and their ends in VASP, with the learned potential PET-MAD choosing the steps (173 atoms): 17,764 s on 32 vCPUs (Intel Xeon).", "search for the lowest product with the learned potential PET-MAD and D3(BJ) (173 atoms): 657 s on 16 vCPUs (AMD EPYC).", "relaxations with the learned potential PET-MAD and D3(BJ) (171 atoms): 169 s on 16 vCPUs (Intel Xeon).", "rev-vdW-DF2 single point in VASP, after a rough start in RPBE, 8 runs (168 to 173 atoms): 210 to 437 s each on 16 vCPUs (AMD EPYC, Intel Xeon).", "RPBE single point in VASP, after a rough start in RPBE, 8 runs (168 to 173 atoms): 212 to 597 s each on 16 vCPUs (AMD EPYC, Intel Xeon).", "HSE06-D3(BJ) single point in VASP, after a rough start in RPBE, 8 runs (168 to 173 atoms): 793 to 1,955 s each on 32 vCPUs (AMD EPYC, Intel Xeon).", "rev-vdW-DF2 single point of a molecule in VASP, after a rough start in RPBE, 2 runs (2 to 5 atoms): 43 to 49 s each on 8 vCPUs (AMD EPYC, Intel Xeon).", "RPBE single point of a molecule in VASP, after a rough start in RPBE, 2 runs (2 to 5 atoms): 20 to 23 s each on 8 vCPUs (Intel Xeon).", "HSE06-D3(BJ) single point of a molecule in VASP, after a rough start in RPBE, 2 runs (2 to 5 atoms): 27 to 42 s each on 8 vCPUs (AMD EPYC, Intel Xeon).", "r²SCAN+rVV10 force constants by finite differences in VASP, 7 runs (168 to 173 atoms): 4,576 to 9,396 s each on 32 vCPUs (AMD EPYC, Intel Xeon).", "r²SCAN+rVV10 force constants by finite differences in VASP, 2 runs (2 to 5 atoms): 318 to 1,068 s each on 8 vCPUs (Intel Xeon)."]}